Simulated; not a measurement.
{"formula": "SrIn2Te2Se2", "space_group": "Cccm", "property": "dielectric response", "method": {"name": "r²SCAN perturbation theory for the field, and r²SCAN+rVV10 finite displacements for the vibrations, at 0 K", "program": "dft", "known_error": "In our tests against measurements, in r²SCAN, electronic permittivities of main-group and closed-shell compounds were typically 4% too high (65 crystals), and static ones under 20 were 4% off (85, mostly measured at room temperature)."}, "notes": ["The indices and the reflectance, at normal incidence, hold well below the gap and above the vibrations, and the polarisability is by Clausius and Mossotti's relation. A single permittivity is a mean over directions, and the single index and the reflectance follow from the mean electronic permittivity. The principal indices are listed lowest first, and the birefringence is their spread.", "Tensors have x along a and y in the plane of a and b, and a Born tensor is that of the atom at its site's listed position, with a row for each direction of the field.", "The listed frequencies are harmonic, at Γ and transverse, with each degenerate set given once. Stability away from Γ wasn't calculated.", "The values leave out spin–orbit coupling.", "The remaining notes are on the crystal's structure and ground state.", "The gap in r²SCAN+rVV10 is typically 20 to 30% too narrow, by our tests."], "values": {"static_permittivity": 14.4, "electronic_permittivity": 6.95, "ionic_permittivity": 7.44, "refractive_index": 2.64, "principal_refractive_indices": [2.348, 2.632, 2.898], "birefringence": 0.549, "reflectance_below_the_gap": 0.202, "electronic_polarisability_Å3_per_formula_unit": 36.3, "static_permittivity_tensor": [[17.0, 0, 0], [0, 18.0, 0], [0, 0, 8.17]], "electronic_permittivity_tensor": [[8.4, 0, 0], [0, 6.93, 0], [0, 0, 5.52]], "born_charges_e": [{"site": "Sr", "mean": 2.64, "tensor": [[2.05, 0, 0], [0, 2.8, 0], [0, 0, 3.06]]}, {"site": "In", "mean": 2.86, "tensor": [[3.79, -0.28, 0], [0.06, 2.77, 0], [0, 0, 2.03]]}, {"site": "Te", "mean": -1.92, "tensor": [[-2.09, 0.21, 0], [0.22, -2.22, 0], [0, 0, -1.44]]}, {"site": "Se", "mean": -2.26, "tensor": [[-2.73, -0.36, 0], [-0.36, -1.95, 0], [0, 0, -2.11]]}], "infrared_active_frequencies_cm-1": [22, 31, 62, 69, 73, 92, 94, 128, 129, 138, 155, 158, 181, 183, 204], "permittivity_that_each_adds": [1.17, 0.61, 1.45, 0.01, 0.19, 1.16, 0.21, 0.09, 0.0, 0.59, 0.53, 0.31, 0.69, 0.14, 0.29], "other_optical_frequencies_cm-1": [34, 43, 48, 51, 54, 57, 59, 75, 82, 90, 93, 98, 105, 106, 127, 143, 147, 165, 167, 171, 171, 221, 227, 228], "highest_polar_longitudinal_frequency_cm-1": 223}, "structure": {"cell": {"a": 6.984, "b": 11.494, "c": 11.385}, "sites": [["Sr", "4a", 0, 0, 0.25], ["In", "8l", 0.0122, 0.263, 0], ["Te", "8l", 0.2348, 0.9342, 0], ["Se", "8k", 0.25, 0.25, 0.1774]], "relaxed_in": "r²SCAN+rVV10", "starting_structure": "a calculated one, made by putting other elements into a structure from the Materials Project or the Crystallography Open Database and relaxing it with the learned potential PET-OMat"}, "ground_state": {"method": "r²SCAN+rVV10", "program": "dft", "energy_above_hull_meV_per_atom": 40, "magnetic_order": "none"}, "notes_on_the_results": {"notes": ["Of the 7.44 that the ions add to the mean permittivity, 1.45 comes from the vibration at 62 cm⁻¹ (kinetic energy 74% Sr, 11% In and 11% Te), 1.17 from that at 22 cm⁻¹ (41% Te, 35% In and 19% Se) and 1.16 from that at 92 cm⁻¹ (76% Se and 14% In). The polar vibrations' mean frequency, weighted by what each adds and taken over inverse squares, is 45 cm⁻¹.", "The lowest optical vibration's kinetic energy is 41% Te, 35% In and 19% Se, and the highest one's 52% In and 40% Se.", "The structure's symmetry forbids piezoelectricity."]}, "run_times": {"this_property": ["r²SCAN+rVV10 finite-difference Γ-point phonons with their ground state (14 atoms, 32 k-points): 5.5 min on 4 vCPUs (Intel Xeon Platinum 8488C).", "r²SCAN DFPT permittivity and Born charges with their ground state (14 atoms, 32 k-points, 108-point k-mesh for the density and further k-points of its own for the field's response): 7.8 min on 4 vCPUs (Intel Xeon Platinum 8259CL).", "Together these used 53 vCPU-minutes."]}}